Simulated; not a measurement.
{"formula": "MgZn2S3", "space_group": "Imm2", "property": "point defect", "of": {"defect": "Li on Zn's site"}, "method": {"name": "r²SCAN supercell at one k-point, searched from several starting structures in PBEsol, corrected for its size, and set against HSE06's band edges", "program": "VASP 6.6.1, with our DFT code for the band edges and the permittivity, and pydefect 0.10.1 for the correction", "known_error": "Twenty-four acceptors' levels were 0.26 eV from measured ones on average, and mostly too deep, and localised holes were up to 0.8 eV too deep; formation energies were 0.5 eV off for Schottky and Frenkel pairs, nearly all in halides, and a like calculation of neutral oxygen vacancies was 0.8 eV off."}, "notes": ["Charges from +3 to −1 were calculated, in a supercell of 48 atoms whose images lie 9.5 Å apart. There, at one mean-value k-point, away from Γ, VASP relaxed 15 defect structures with PBEsol, and then, with r²SCAN, the best at each charge that the defect held. A relaxation stops, often at its first step in the second functional, once it is predicted to gain under 4 meV more in the first or 8 meV in the second, and that gain is counted. One that runs out of steps may have up to 50 meV left. The size correction (after Kumagai and Oba) uses a static permittivity of 7.7 to 7.9 by axis.", "The remaining notes are on the crystal's structure and ground state.", "The gap in r²SCAN is typically 20 to 30% too narrow, by our tests."], "caution": "Some of these results are doubtful; see the notes after them.", "values": {"host_band_gap_eV": 3.69, "stable_charges": [1, 0, -1], "transition_levels": [{"charges": "+1/0", "above_valence_band_eV": null, "below_conduction_band_eV": null}, {"charges": "0/-1", "above_valence_band_eV": 0.58, "below_conduction_band_eV": 3.11, "kind": "hole localised at the defect"}], "formation_energy_with_fermi_level_at_valence_band_top_eV": {"+1": 1.18, "0": 1.27, "-1": 1.85}, "formation_energy_with_fermi_level_in_mid_gap_eV": 0.01, "growth_for_these_energies": {"favours_the_defect": "most", "chemical_potentials_from_elements_at_0_K_eV": {"Li": -2.27, "Zn": -1.96}, "in_equilibrium_with": ["the phases into which the crystal would decompose, in its place", "elemental S", "solid ZnS from the Materials Project", "solid Li₂S from the Materials Project"]}, "unpaired_electrons": {"+1": 0, "0": 1, "-1": 0}, "capture_of_a_carrier": {"charge_before": 0, "captures": "electron", "zero_phonon_line_eV": 3.11, "relaxation_energy_eV": 0.63, "mean_phonon_energy_meV": 30, "huang_rhys_factor": 20.9, "classical_barrier_to_nonradiative_capture_eV": 2.43, "emission_peak_if_radiative_eV": 2.48, "emission_width_at_300_K_eV": 0.45}}, "structure": {"cell": {"a": 3.869, "b": 11.63, "c": 5.489}, "sites": [["Mg", "2a", 0, 0, 0], ["Zn", "4d", 0, 0.3315, 0.001], ["S", "2b", 0, 0.5, 0.2335], ["S", "4d", 0, 0.1716, 0.2585]], "relaxed_in": "r²SCAN", "starting_structure": "a calculated one from the Alexandria database"}, "ground_state": {"method": "r²SCAN", "program": "our DFT code", "energy_above_hull_meV_per_atom": 21, "magnetic_order": "none"}, "notes_on_the_results": {"notes": ["Aligned by the mean electrostatic potential, HSE06's valence-band top lies 0.46 eV below r²SCAN's, and its conduction-band bottom 0.14 eV above r²SCAN's, whose gap is 3.09 eV with the supercell's settings. Unless it is said below, a deep level stays put while those edges move, so its depth changes by that edge's shift.", "The level (+1/0) isn't settled, since if the localised hole comes out too deep, it comes out too near the valence band. The crossing (+1/−1) doesn't depend on that, and lies 0.34 eV above the valence-band top. At the level (0/−1) the hole is localised on a single S (one with 1 Li, 1 Mg and 2 Zn neighbours). Its energy is taken from the orbital that it empties, in the distorted cell with that orbital filled, since r²SCAN would spread it out, and moves with the valence-band top from r²SCAN to HSE06.", "At a charge of −1, it has 4 S at 2.38 to 2.40 Å, where Zn had 4 S at 2.34 Å. At a charge of +1, it has 4 S at 2.27 to 2.59 Å, where Zn had 4 S at 2.34 Å, and lies 0.6 Å off the site, and one S atom has moved 1.3 Å off its site, and two S have formed a bond of 2.13 Å. At a charge of 0 the defect has the localised hole. 62% of its orbital is on one S, with 10% on another S nearby. The first S's 2 bonds to Zn, of 2.30 Å, lengthen by 0.07 Å, its bond to Li, of 2.39 Å, lengthens by 0.47 Å, and its bond to Mg, of 2.40 Å, lengthens by 0.08 Å. The S moves 0.30 Å relative to those neighbours.", "These energies put the crystal 21 meV per atom above its competing phases of other formulas, which is within the functional's error, so it is taken as level with them, which narrows the chemical potentials' range or fixes them.", "At a charge of 0 the defect can capture an electron from the conduction-band bottom, which frees 3.11 eV. The atoms then move, by 2.8 amu^½ Å in mass-weighted distance, and give 0.63 eV to phonons, so the emission peaks at 2.48 eV. Of that relaxation, 0.16 eV is the correction for the cell's size, mostly for the ions' polarisation beyond it. The motion and its forces are only those within the cell. By the forces that set off that motion, the phonons' mean energy is 30 meV, and so the Huang–Rhys factor is 21. That makes the band 0.33 eV wide at half its height in the cold, and 0.45 eV at 300 K. The two states' parabolas cross 2.4 eV up, which is the classical barrier to capture without light. Any error in HSE06's gap passes into these energies. Stiff modes rule the phonons' mean energy, so the Huang–Rhys factor is a lower bound. In our tests in GaN, this method's emission peaks were 0.15 to 0.9 eV too low.", "These numbers aren't settled, and are only for information. Counted from the valence-band top, the runs put the level (+1/0) at 0.09 eV.", "With the Fermi level less than 1.84 eV below the conduction-band bottom its energy is below zero, so it would form until it had pushed the Fermi level back.", "The charge 0 is stable by only 0.25 eV, which is within this method's error, so it may not be stable at all. This Li has no valence electron left to give once the defect's charge is −1, so at +1 the further holes are on the host's atoms. Only the nearest neighbours are listed, so longer bonds may be left out. HSE06 often makes so wide a gap too narrow, by a few tenths of an eV or, in the widest, by over 2 eV, so levels may lie further from one edge or both than is given, and one just inside the true gap may be missed. The edges' error also passes into the formation energies of charged states, and of those with a shallow or localised carrier.", "Another form of this crystal is 4 meV per atom lower, so this one may be unstable to a distortion that this supercell can't hold."]}, "run_times": {"this_property": ["Our DFT code, r²SCAN single point (6 atoms, 72 k-points): 8 s on 4 vCPUs (AMD EPYC).", "Our DFT code, HSE06 single point (6 atoms, 48 k-points): 18 s on 16 vCPUs (AMD EPYC).", "Our DFT code, r²SCAN single point with band energies (6 atoms, 144 k-points, bands at 4 k-points): 8 s on 4 vCPUs (AMD EPYC).", "Our DFT code, r²SCAN DFPT Γ-point phonons, permittivity and Born charges with their ground state (6 atoms, 72 k-points, further k-points of its own for the field's response): 30 s on 4 vCPUs (AMD EPYC).", "pydefect, finite-size charge corrections, 21 runs: 2 s each on 4 vCPUs, summing to 42 s.", "Its runs, timed or not, include those on the perfect crystal, and any on an element, but not those behind its hull of competing phases."]}}